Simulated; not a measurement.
{"formula": "YSF", "space_group": "C2/m", "property": "spin–orbit splittings at the band edges", "method": {"name": "r²SCAN with spin–orbit coupling", "program": "dft", "known_error": "In our tests on 11 semiconductors with no atom heavier than tellurium, r²SCAN's split-off energies were typically 5% under the measured ones (in Carrier and Wei, arXiv:cond-mat/0403409), while its gaps are usually too narrow, and its spin splittings have had only one test against measurement (Sakano et al., arXiv:1205.3005)."}, "notes": ["The bands, and so the gap, were made self-consistent with spin–orbit coupling, with no atom moved.", "The crystal has an inversion, which with time reversal keeps every level twofold, so no band's spins are split.", "Coordinates of k are in the reciprocal axes of the conventional cell.", "The remaining notes are on the crystal's structure and ground state.", "The gap in r²SCAN is typically 20 to 30% too narrow, by our tests."], "caution": "The crystal's structure or ground state is in some doubt; see the notes after the results.", "values": {"r²SCAN_gap_without_the_coupling_eV": 3.3, "r²SCAN_gap_with_the_coupling_eV": 3.3, "valence_top_at": "zone-boundary point k = (1, 0, 0)", "conduction_bottom_at": "zone-boundary point k = (1, 0, 0)", "valence_spin_splitting_meV": 0, "valence_spin_splitting_coefficient_α_eV_Å": 0, "conduction_spin_splitting_meV": 0, "conduction_spin_splitting_coefficient_α_eV_Å": 0}, "structure": {"cell": {"a": 9.191, "b": 3.932, "c": 6.689, "beta": 105.28}, "sites": [["Y", "4i", 0.199, 0, 0.2472], ["S", "4i", 0.109, 0, 0.8247], ["F", "4i", 0.3397, 0, 0.5886]], "relaxed_in": "r²SCAN", "starting_structure": "a calculated one from the Alexandria database"}, "ground_state": {"method": "r²SCAN", "program": "dft", "energy_above_hull_meV_per_atom": 70, "magnetic_order": "none"}, "notes_on_the_results": {"notes": ["Without the coupling, neither edge is a threefold level that lies clear of the other bands, so no split-off energy is given.", "The remaining notes are on the crystal's structure and ground state.", "The crystal lies 70 meV per atom above another structure of this formula, one from the Materials Project in space group P4/nmm."]}, "run_times": {"this_property": ["r²SCAN+SOC single point with band energies (6 atoms, 100 k-points, with a search for the band edges over many further k-points): 7 s on 16 vCPUs (Intel Xeon)."]}}